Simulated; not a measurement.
{"formula": "CsCaUCl6", "space_group": "P-31c", "property": "effective masses", "method": {"name": "r²SCAN+U without spin–orbit coupling or phonons, as the bare bands' conductivity masses, averaged over each edge's carriers at 300 K", "program": "The DFT code and BoltzTraP2 26.3.1"}, "notes": ["A carrier's mass is the harmonic mean over directions.", "The distance to the next band is the least at one k-point, among the states within 0.1 eV of the edge.", "A density-of-states mass is that of one band with both spins which would hold as many carriers.", "The moments are held in their order, which a real crystal may have lost at 300 K. Another order, even of nearly the same energy, can halve or double a heavy mass.", "Values are capped at 50 mₑ. A heavier mass is only rough, and the interpolation's noise can make it far too light.", "These masses can depend strongly on the U, and with the same U two codes differed by a quarter in one of our tests. Real carriers in such a crystal may hop as small polarons, which are left out.", "In reality an actinide's 5f bands are much changed by spin–orbit coupling and by correlation, which are left out, so the figures for any edge that is made of them are only a rough guide.", "Coordinates of k are in the reciprocal axes of the conventional cell.", "The remaining notes are on the crystal's structure and ground state.", "The ground state's moments on uranium are the spins alone, without the orbital moments that spin–orbit coupling brings. The real moments on uranium, and their order, may be quite different, or they may vanish.", "In our tests on UO₂, CeO₂ and CeF₃, the gap in r²SCAN+U was about 1 to 3 eV too narrow (against the measured gaps in Chen and Kaltsoyannis, J. Phys. Chem. C 126, 11426, 2022; Lukens et al., Chemical Science, 2023; and Itoh et al., Journal of Luminescence, 2009).", "With spin–orbit coupling a gap in r²SCAN+U is usually too narrow, so it needn't be nearer the real one than the gap without.", "r²SCAN+U can choose the wrong magnetic order, or give one to a crystal that really has none."], "caution": "Some of these results are doubtful; see the notes after them.", "structure": {"cell": {"a": 7.276, "c": 14.978}, "sites": [["Cs", "2b", 0, 0, 0], ["Ca", "2c", "1/3", "2/3", 0.25], ["U", "2d", "2/3", "1/3", 0.25], ["Cl", "12i", 0.0036, 0.3802, 0.146]], "relaxed_in": "r²SCAN+U (U = 1 eV on uranium)", "starting_structure": "a calculated one from the Alexandria database"}, "values": {"electron_mass_mₑ": 11, "electron_masses_by_direction_mₑ": {"in the ab plane": 7.8, "along c": "over 50"}, "electron_density_of_states_mass_mₑ": 9.6, "effective_density_of_conduction_states_at_300_K_per_cm3": 7.5e+20, "conduction_bottom_at": "M", "distance_to_the_next_conduction_band_of_its_spin_eV": 0.0, "distance_to_the_conduction_bottom_of_the_other_spin_eV": 0.5, "hole_mass_mₑ": "over 50", "hole_masses_by_direction_mₑ": {"in the ab plane": "over 50", "along c": "over 50"}, "hole_density_of_states_mass_mₑ": 34, "effective_density_of_valence_states_at_300_K_per_cm3": 4.9e+21, "valence_top_at": "near k = (0.33, 0.33, 0.13)", "distance_to_the_next_valence_band_of_its_spin_eV": 0.0, "distance_to_the_valence_top_of_the_other_spin_eV": "over 3"}, "ground_state": {"method": "r²SCAN+U", "program": "dft", "energy_above_hull_meV_per_atom": 41, "magnetic_order": "ferromagnetic", "kind_of_order_is_decided_in_this_method": false}, "notes_on_the_results": {"notes": ["Electrons, whose edge lies at M: 7.76 mₑ in the ab plane and 160 along c, with a harmonic mean of 11.4. Their density-of-states mass, that of one band with both spins which would hold as many carriers as all their valleys do, is 9.63 mₑ. At the edge's own wavevector, the next band of its spin lies 0.02 eV higher. Among the states within 0.1 eV of the edge, that vertical distance falls to zero. The other spin's edge lies about 0.50 eV higher.", "The valence band comes within 0.02 eV of its top at M too.", "Holes, whose edge lies at a point near k = (0.33, 0.33, 0.13): 510 mₑ in the ab plane and 2200 along c, with a harmonic mean of 680. Their band comes within 0.02 eV of that edge at M, where the gap counts as direct. Their density-of-states mass, that of one band with both spins which would hold as many carriers as all their valleys do, is 33.6 mₑ. At the edge's own wavevector, the next band of its spin lies 0.01 eV lower. Among the states within 0.1 eV of the edge, that vertical distance falls to zero. The other spin's edge lies about 3.37 eV lower.", "A check of the slopes at some points suggests that the interpolation makes the holes about 8% too heavy.", "The remaining notes are on the crystal's structure and ground state.", "The magnetic order is undecided, since the lowest states are too close to rank with confidence. The spins lie 7.3 Å or more apart and hardly couple, so they would be paramagnetic at all but the lowest temperatures."], "on_the_method": {"known_error": "We have no test on magnets or on bands as narrow as its electrons' and holes', whose masses depend strongly on the functional and the U, and whose real carriers often hop as small polarons."}}, "run_times": {"this_property": ["r²SCAN+U single point with band energies, 4 runs (18 atoms, 75 k-points, spin-polarised): from 35 s (bands at 76 k-points) to 6.7 min (bands at 320 k-points) on 16 vCPUs, summing to 15 min.", "BoltzTraP2, band interpolation and Boltzmann transport (18 atoms, 17 bands, 65 irreducible k-points): 3 s on 4 vCPUs (AMD EPYC).", "Together these used 4.1 vCPU-hours."]}}